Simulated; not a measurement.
{"formula": "CaCr2O4", "space_group": "Pnma", "property": "magnetic ordering temperature, exchange couplings and magnons", "method": {"name": "r²SCAN+U (U = 1 eV on Cr) fit to collinear orders' energies, with a classical Monte Carlo", "program": "The DFT code and UppASD 6.0.2", "known_error": "On oxides and fluorides with a U it was mostly too low, and came within a quarter of the measured ordering temperature for 7 of 9 in our first test but only 1 of 11 in a second, where it gave 0.1 to 2 times the measured one, and it was far too high for a ferromagnetic iodide."}, "notes": ["These values belong to the calculated collinear order, which may well not be the real one, and another order would have others.", "The couplings are from the energies of collinear orders, with the relaxed crystal held. 24 runs were made, in cells of up to 56 atoms. The k-meshes have 20 to 40 points.", "The model leaves out anisotropy, which can hold a collinear order against a small gain.", "The Curie–Weiss temperature is much rougher than an ordering temperature, and can have the wrong sign where couplings compete.", "A coupling's neighbours are the number of such pairs that an atom of its first site has, on average.", "With the same couplings, quantum spins S would have mean-field and Curie–Weiss temperatures (S + 1)/S times as large as these classical ones.", "With a U the couplings and magnons may still be too strong. Classical spins order too low, which can hide that in the temperature.", "An element's sites are numbered as they come in the structure.", "The remaining notes are on the crystal's structure and ground state.", "In our tests on oxides, the gap in r²SCAN with a U missed measured ones by 0.5 eV on average, and was about as often too wide as too narrow.", "r²SCAN+U can choose the wrong magnetic order, or give one to a crystal that really has none."], "caution": "Some of these results are doubtful; see the notes after them.", "values": {"neel_temperature_K": null, "mean_field_temperature_K": null, "curie_weiss_temperature_K": -56, "model_keeps_the_order": false, "magnon_bandwidth_meV": null, "mean_spins_with_what_they_induce_μB": {"Cr1": 3.0, "Cr2": 3.0}, "chief_couplings": [{"pair": "Cr1–Cr1", "distance_Å": 2.97, "neighbours": 2, "spins": "opposed", "J_meV": -7.6}, {"pair": "Cr1–Cr1", "distance_Å": 3.02, "neighbours": 2, "spins": "half opposed", "J_meV": 2.6}, {"pair": "Cr1–Cr1", "distance_Å": 5.4, "neighbours": 2, "spins": "opposed", "J_meV": -0.24}, {"pair": "Cr2–Cr2", "distance_Å": 2.97, "neighbours": 2, "spins": "opposed", "J_meV": -9.8}, {"pair": "Cr2–Cr2", "distance_Å": 3.02, "neighbours": 2, "spins": "half opposed", "J_meV": 1.9}, {"pair": "Cr1–Cr2", "distance_Å": 3.57, "neighbours": 2, "spins": "half opposed", "J_meV": 2.5}, {"pair": "Cr1–Cr2", "distance_Å": 3.63, "neighbours": 2, "spins": "half opposed", "J_meV": -3.2}, {"pair": "Cr1–Cr2", "distance_Å": 5.45, "neighbours": 1, "spins": "opposed", "J_meV": -0.18}, {"pair": "Cr1–Cr2", "distance_Å": 5.72, "neighbours": 2, "spins": "opposed", "J_meV": -0.08}, {"pair": "Cr1–Cr2", "distance_Å": 6.03, "neighbours": 2, "spins": "half opposed", "J_meV": 0.1}]}, "measured": ["The measured magnetic order is antiferromagnetic, in an incommensurate helical pattern (quoted by Arévalo‐López et al., Advanced Science, 2025).", "A real order can be non-collinear, or repeat over a longer distance than any of the few arrangements that are calculated.", "Measured on CaCr2O4 (Pmmn): Curie-Weiss temperature -564 K (from a Curie–Weiss fit, on a single crystal)."], "structure": {"cell": {"a": 9.091, "b": 2.967, "c": 10.64}, "sites": [["Ca", "4c", 0.2404, 0.25, 0.1594], ["Cr", "4c", 0.0596, 0.25, 0.3871], ["Cr", "4c", 0.0836, 0.25, 0.8991], ["O", "4c", 0.0827, 0.25, 0.573], ["O", "4c", 0.2977, 0.25, 0.839], ["O", "4c", 0.3833, 0.25, 0.525], ["O", "4c", 0.4726, 0.25, 0.2852]], "relaxed_in": "r²SCAN+U (U = 1 eV on Cr)", "starting_structure": "a measured one from the Crystallography Open Database"}, "ground_state": {"method": "r²SCAN+U", "program": "dft", "energy_above_hull_meV_per_atom": 0, "magnetic_order": "antiferromagnetic"}, "notes_on_the_results": {"notes": ["They are fitted to E = −Σ J e·e over pairs of unit vectors, so a positive J favours parallel spins. There are 16 couplings, out to 6.1 Å, which take in those of longer bonds. Of the couplings, 6 are too small to tell from none, and taken as none. The fit has no separate term for 6 bonds within that reach. The fit misses the energies by 0.08 meV per spin, where those energies span 26 meV per spin.", "All of one atom's couplings add up to: Cr1 +16.0, Cr2 +19.9 meV. In such a sum each counts as positive where it favours this order. In the model, parallel spins lie 16 meV per spin above this order, with the structure held.", "Cooled in UppASD, the model ends in a spiral or canted state, 0.93 meV per spin below this order. That gain is 9.4% of the cooled state's energy. In that state the Cr1–Cr2 pairs at 3.57 Å that are opposed in this order have a mean cosine of +0.22, and the Cr1–Cr2 pairs at 3.63 Å that are parallel in this order have a mean cosine of −0.22.", "In a classical Monte Carlo (UppASD) the cooled state orders at 27 K, against 78 K in mean field. Since that state isn't the collinear order that was calculated, neither of its temperatures is given as a value."]}, "run_times": {"this_property": ["r²SCAN+U single point, 17 runs (spin-polarised): from 9 s (28 atoms, 40 k-points) to 42 s (56 atoms, 24 k-points) on 16 vCPUs (AMD EPYC), summing to 5.5 min.", "r²SCAN+U single point, 7 runs (28 atoms, 40 k-points, spin-polarised): 23 to 52 s each on 4 vCPUs (AMD EPYC), summing to 4.7 min.", "UppASD, classical Heisenberg Monte Carlo temperature scan with the model's ground state (16 spins and 112 couplings per cell, supercells of some thousands of spins): 30 s on 16 vCPUs (AMD EPYC).", "Together these used 1.9 vCPU-hours."]}}